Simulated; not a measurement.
{"title": "The resistivity that dilute Cu adds to Al3Nb", "method": "Plane-wave PAW DFT in our DFT code, at 570 eV with a Fermi–Dirac smearing of 0.1 eV. In a small cell of 64 sites, r²SCAN relaxed each defect from one or more shaken starts with no symmetry, and the lowest end was searched for lower electronic and magnetic states in each functional but LAK, which is run without spin, and only where r²SCAN finds no moment. A moment that gains under 0.01 eV is dropped. That form, and up to two within 0.2 eV of it, were then relaxed with their symmetry held in a large cell of 256 sites at the crystal's own lattice, which chose between them. The resistivity is that of a lone defect in the infinite metal, to all orders in the large cell's self-consistent potential (on 5×5×5 k-points), and is averaged over its equivalent sites and orientations. One at.% is one defect for each 100 of the crystal's atoms. The final runs, which give the resistivities, moments and energies (but for those of the next lowest ends), have a smearing of 0.03 eV instead, unless a doubt says otherwise. They start from the structures and moments that were found with 0.1 eV, and have no spin where there were no moments. PBEsol, RPBE and LAK take the same structure, scaled to their own volume of the crystal. It's the cold, dilute limit, with no phonons, clusters or Kondo effect, and with no spin–orbit coupling unless that is named.", "our tests": "In our r²SCAN tests on about ten symmetric defects in six good metals, a denser mesh or a smearing of 0.04 eV changed the resistivity by at most 2%, and a cell of half the size by at most 4% (or 5% for one very weak scatterer). On 28 impurities' places, about twice as many fresh starts of the same kinds found nothing lower by more than about 0.01 eV, but other kinds of start often did. The functionals' spread is no bound on the error. In the cases that have a smearing of 0.03 eV and a denser mesh, one or three fewer divisions changed about 1,000 resistivities with no moment by a median 0.1%, and none by over 10%. Of those with a moment, they changed 2 of 164 in compounds by over 10%, and 8 of 57 in elements. In nonmagnetic hosts they changed the cells' moments by a median 6%, and about one in six by over 20%. The lab check had a smearing of 0.1 eV. Where H, B, C, N, O, F, P, S, Cl or Ar stands for a host atom, it was also searched from farther off that site. That found a lower form or pair at about one site in five, as their records say. Other guests had that search only in a few roomy hosts. About 600 of the searched sites also had a wider search in VASP, which led to a still lower form or pair at about 4% of them, so some of the rest probably have one too.", "lab check": "This method passed its lab check on elemental metals. The main method differed from the measured residual resistivities of 67 solutes and vacancies, in 12 elemental metals, by 30% on average, where our limit for passing is 35%. The 6 vacancies were off by a factor of 1.6 on average (5 too high), and the 12 solutes in cobalt by a factor of 1.6 on average (11 too low). The worst was a magnetic solute, too low by a factor of 4.9 in r²SCAN, but within a quarter in three other functionals. The main method differed from 6 less certain values, among them Ru's only two, by a factor of 2.3 on average. We found no measurement for Rh, Ir or a compound.", "host": {"formula": "Al3Nb", "structure": "D022", "space group": "I4/mmm (139)", "a, b and c in r²SCAN, Å": [3.835, 3.835, 8.579]}, "defects": [{"defect": "Cu on the Al site 2b", "the added resistivity in the dilute limit, in µΩ·cm per at.%, as a mean over directions": {"r²SCAN": 91.8, "PBEsol": 74.2, "RPBE": 78.5, "LAK": 109.0}, "the methods' range, as % of their mean": 39, "that resistivity along each axis, in r²SCAN": {"a": 84.8, "c": 106.0}, "that resistivity from the small cell, in r²SCAN": {"relaxed": 114.0, "with the host's atoms left on their sites": 141.0}, "the relaxed defect, in r²SCAN": {"nearest atoms' distances from it, Å (and those of their sites in the perfect crystal)": ["4 Nb at 2.74 (2.71)", "8 Al at 2.82 (2.88)"], "largest move of a host atom, Å": 0.06, "swelling of the crystal at a fixed number of sites, Å³, from the stress": -1.2, "Bader charge, e": -0.67, "host atoms' median Bader charges, e": {"Nb": -0.58}}, "search": {"starts": 1}, "doubts": ["Some of these results are doubtful; see the notes after them."], "notes_on_the_results": {"doubts": ["Defects add very much in this crystal, as they do in semimetals. The value is only the slope at vanishing concentration, with the pure, cold crystal's Fermi level. A whole at.% would shift and blur the bands, and may add far less, as it may at room temperature.", "The small cell's value is 24% higher, so the large one's may not have converged."]}}, {"defect": "Cu on the Al site 4d", "the added resistivity in the dilute limit, in µΩ·cm per at.%, as a mean over directions": {"r²SCAN": 78.7, "PBEsol": 65.5, "RPBE": 63.0, "LAK": 87.5}, "the methods' range, as % of their mean": 33, "that resistivity along each axis, in r²SCAN": {"a": 42.7, "c": 151.0}, "that resistivity from the small cell, in r²SCAN": {"relaxed": 92.2, "with the host's atoms left on their sites": 138.0}, "the relaxed defect, in r²SCAN": {"nearest atoms' distances from it, Å (and those of their sites in the perfect crystal)": ["4 Al at 2.63 (2.71)", "4 Al at 2.77 (2.88)", "4 Nb at 2.92 (2.88)"], "largest move of a host atom, Å": 0.11, "swelling of the crystal at a fixed number of sites, Å³, from the stress": -2.2, "Bader charge, e": -1.03, "host atoms' median Bader charges, e": {"Nb": -0.59}}, "search": {"starts": 1}, "doubts": ["Some of these results are doubtful; see the notes after them."], "notes_on_the_results": {"doubts": ["Defects add very much in this crystal, as they do in semimetals. The value is only the slope at vanishing concentration, with the pure, cold crystal's Fermi level. A whole at.% would shift and blur the bands, and may add far less, as it may at room temperature.", "The small cell's value is 17% higher, so the large one's may not have converged."]}}, {"defect": "Cu on the Nb site", "the added resistivity in the dilute limit, in µΩ·cm per at.%, as a mean over directions": {"r²SCAN": 90.7, "PBEsol": 82.2, "RPBE": 84.8, "LAK": 105.0}, "the methods' range, as % of their mean": 25, "that resistivity along each axis, in r²SCAN": {"a": 102.0, "c": 68.0}, "that resistivity from the small cell, in r²SCAN": {"relaxed": 108.0, "with the host's atoms left on their sites": 110.0}, "the relaxed defect, in r²SCAN": {"nearest atoms' distances from it, Å (and those of their sites in the perfect crystal)": ["4 Al at 2.67 (2.71)", "8 Al at 2.89 (2.88)"], "largest move of a host atom, Å": 0.04, "swelling of the crystal at a fixed number of sites, Å³, from the stress": -2.6, "Bader charge, e": -0.74, "host atoms' median Bader charges, e": {"Nb": -0.59}}, "search": {"starts": 1}, "doubts": ["Some of these results are doubtful; see the notes after them."], "notes_on_the_results": {"doubts": ["Defects add very much in this crystal, as they do in semimetals. The value is only the slope at vanishing concentration, with the pure, cold crystal's Fermi level. A whole at.% would shift and blur the bands, and may add far less, as it may at room temperature.", "The small cell's value is 19% higher, so the large one's may not have converged.", "Its r²SCAN energy of formation is about 0.3 eV lower than in the small cell, and so may not have converged."]}}], "where it sits": {"about": "Each place's energy over the lowest one's, in eV, with any host atom that it replaces returned to the crystal. Vibrations are left out, and this doesn't say how much dissolves. The energies depend on the host's chemical potentials, and are given at the two outer bounds, where one of its own point defects costs nothing. A compound that forms a second phase first can stop an eV or more short of either. A functional is left out if those defects lack it, or if in it they would form by themselves. A place that is lowest at both bounds is lowest at any composition, and otherwise these don't settle it.", "at the bound that is rich in Al": {"on the Al site 2b": {"r²SCAN": 1.53, "PBEsol": 1.42, "RPBE": 1.24}, "on the Al site 4d": {"r²SCAN": 1.3, "PBEsol": 1.19, "RPBE": 1.05}, "on the Nb site": {"r²SCAN": 0.0, "PBEsol": 0.0, "RPBE": 0.0}}, "at the bound that is rich in Nb": {"on the Al site 2b": {"r²SCAN": 0.23, "PBEsol": 0.23, "RPBE": 0.19}, "on the Al site 4d": {"r²SCAN": 0.0, "PBEsol": 0.0, "RPBE": 0.0}, "on the Nb site": {"r²SCAN": 2.95, "PBEsol": 2.77, "RPBE": 2.63}}, "halfway between those": {"on the Al site 2b": {"r²SCAN": 0.23, "PBEsol": 0.23, "RPBE": 0.19}, "on the Al site 4d": {"r²SCAN": 0.0, "PBEsol": 0.0, "RPBE": 0.0}, "on the Nb site": {"r²SCAN": 0.83, "PBEsol": 0.79, "RPBE": 0.79}}}, "series": ["The resistivity of Cu in place of an atom in conductors for wiring (those whose own defects typically add over 60 µΩ·cm per at.%)", "The resistivity of foreign atoms on the Al site 2b of Al3Nb", "The resistivity of foreign atoms on the Al site 4d of Al3Nb", "The resistivity of foreign atoms on the Nb site of Al3Nb"], "structures, in r²SCAN": {"crystal": {"primitive vectors, Å": [[-3.8346, 0.0, 0.0], [0.0, 3.8346, 0.0], [1.9173, -1.9173, -4.2896]], "atoms, Å": ["Al -1.9173 1.9173 0", "Al 0 1.9173 -2.1448", "Al -1.9173 0 -2.1448", "Nb 0 0 0"], "supercell, in primitive vectors": [[2, 2, 4], [-1, -5, -2], [3, -1, -2]]}, "Cu on the Al site 2b": {"place in the crystal, Å": [-1.917, 1.917, 0.0], "nearest atoms, from there": ["Cu 0 0 0", "Nb -1.94 1.94 0", "Nb 1.94 -1.94 0", "Nb 1.94 1.94 0", "Nb -1.94 -1.94 0", "Al 1.892 0 -2.092", "Al 0 -1.892 -2.092", "Al 0 1.892 2.092", "Al -1.892 0 2.092", "Al 0 1.892 -2.092", "Al -1.892 0 -2.092", "Al 0 -1.892 2.092", "Al 1.892 0 2.092", "Al 0 -3.823 0", "Al 0 3.823 0", "Al -3.823 0 0", "Al 3.823 0 0", "Nb 0 0 -4.28", "Nb 0 0 4.28"]}, "Cu on the Al site 4d": {"place in the crystal, Å": [0.0, 1.917, -2.145], "nearest atoms, from there": ["Cu 0 0 0", "Al -1.857 -1.857 0", "Al -1.857 1.857 0", "Al 1.857 1.857 0", "Al 1.857 -1.857 0", "Al -1.862 0 2.046", "Al 0 1.862 -2.046", "Al 0 -1.862 -2.046", "Al 1.862 0 2.046", "Nb -1.953 0 -2.177", "Nb 0 -1.953 2.177", "Nb 0 1.953 2.177", "Nb 1.953 0 -2.177", "Al 0 -3.833 0.007", "Al 0 3.833 0.007", "Al -3.833 0 -0.007", "Al 3.833 0 -0.007", "Al 0 0 -4.276", "Al 0 0 4.276"]}, "Cu on the Nb site": {"place in the crystal, Å": [0.0, 0.0, 0.0], "nearest atoms, from there": ["Cu 0 0 0", "Al -1.888 -1.888 0", "Al -1.888 1.888 0", "Al 1.888 -1.888 0", "Al 1.888 1.888 0", "Al 0 -1.943 -2.137", "Al 0 1.943 -2.137", "Al -1.943 0 -2.137", "Al -1.943 0 2.137", "Al 0 1.943 2.137", "Al 1.943 0 2.137", "Al 0 -1.943 2.137", "Al 1.943 0 -2.137", "Nb 0 -3.844 0", "Nb 0 3.844 0", "Nb -3.844 0 0", "Nb 3.844 0 0", "Al 0 0 -4.248", "Al 0 0 4.248"]}}, "run_times": ["r²SCAN relaxation of the perfect crystal in our DFT code (4 atoms): 12 s on 8 vCPUs (AMD EPYC).", "r²SCAN relaxations from several starts, without symmetry, in our DFT code, 3 runs (64 atoms): 354 to 542 s each on 16 vCPUs (AMD EPYC 9755, Intel Xeon 6975P-C).", "r²SCAN search for lower electronic states in our DFT code, 3 runs (64 atoms): 244 to 290 s each on 16 vCPUs (Intel Xeon 6975P-C).", "PBEsol stresses of the perfect crystal, for its volume, in our DFT code (4 atoms): 12 s on 8 vCPUs (AMD EPYC).", "PBEsol search for lower electronic states in our DFT code, 3 runs (64 atoms): 58 to 94 s each on 16 vCPUs (AMD EPYC, AMD EPYC 9R45, Intel Xeon 6975P-C).", "RPBE stresses of the perfect crystal, for its volume, in our DFT code (4 atoms): 12 s on 8 vCPUs (AMD EPYC).", "RPBE search for lower electronic states in our DFT code, 3 runs (64 atoms): 92 to 129 s each on 16 vCPUs (AMD EPYC 9755, Intel Xeon).", "r²SCAN relaxation in our DFT code, 3 runs (256 atoms): 190 to 475 s each on 16 vCPUs (Intel Xeon, Intel Xeon 6975P-C).", "r²SCAN residual resistivity in our DFT code, 12 runs (64 to 256 atoms): 14 to 63 s each on one H100.", "r²SCAN single point on the perfect supercell in our DFT code, 2 runs (64 to 256 atoms): 6 to 126 s each on 16 vCPUs (AMD EPYC, Intel Xeon).", "r²SCAN single point on the perfect supercell in our DFT code (256 atoms): 10 s on one H100.", "PBEsol residual resistivity in our DFT code, 6 runs (256 atoms): 26 to 41 s each on one H100.", "PBEsol single point on the perfect supercell in our DFT code (256 atoms): 89 s on 16 vCPUs (Intel Xeon).", "PBEsol single point on the perfect supercell in our DFT code (256 atoms): 9 s on one H100.", "RPBE residual resistivity in our DFT code, 6 runs (256 atoms): 30 to 61 s each on one H100.", "RPBE single point on the perfect supercell in our DFT code (256 atoms): 59 s on 16 vCPUs (AMD EPYC).", "RPBE single point on the perfect supercell in our DFT code (256 atoms): 26 s on one H100.", "LAK stresses of the perfect crystal, for its volume, in our DFT code (4 atoms): 38 s on 8 vCPUs (Intel Xeon).", "LAK residual resistivity in our DFT code, 6 runs (256 atoms): 53 to 67 s each on one H100.", "r²SCAN stresses of the perfect crystal, for its volume, in our DFT code (4 atoms): 24 s on 8 vCPUs (AMD EPYC)."]}